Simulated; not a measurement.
{"formula": "CuInHfSeS2", "space_group": "Cmcm", "property": "spin–orbit splittings at the band edges", "method": {"name": "r²SCAN with spin–orbit coupling", "program": "dft", "known_error": "In our tests on 11 semiconductors with no atom heavier than tellurium, r²SCAN's split-off energies were typically 5% under the measured ones (in Carrier and Wei, arXiv:cond-mat/0403409), while its gaps are usually too narrow, and its spin splittings have had only one test against measurement (Sakano et al., arXiv:1205.3005)."}, "notes": ["The bands, and so the gap, were made self-consistent with spin–orbit coupling, with no atom moved.", "The crystal has an inversion, which with time reversal keeps every level twofold, so no band's spins are split.", "Coordinates of k are in the reciprocal axes of the conventional cell.", "The remaining notes are on the crystal's structure and ground state.", "r²SCAN puts Cu's and Ag's filled d levels too high, so such a compound's gap is typically 0.6 to 1.1 eV too narrow, and can close."], "values": {"r²SCAN_gap_without_the_coupling_eV": 0.81, "r²SCAN_gap_with_the_coupling_eV": 0.78, "valence_top_at": "zone-boundary point k = (0, 1, 0)", "conduction_bottom_at": "near k = (0.42, 0.98, 0)", "valence_spin_splitting_meV": 0, "valence_spin_splitting_coefficient_α_eV_Å": 0, "conduction_spin_splitting_meV": 0, "conduction_spin_splitting_coefficient_α_eV_Å": 0}, "structure": {"cell": {"a": 3.715, "b": 14.321, "c": 9.993}, "sites": [["Cu", "4c", 0, 0.4604, 0.25], ["In", "4c", 0, 0.7548, 0.25], ["Hf", "4a", 0, 0, 0], ["Se", "4c", 0, 0.072, 0.25], ["S", "8f", 0, 0.3815, 0.0532]], "relaxed_in": "r²SCAN", "starting_structure": "a calculated one from the Open Quantum Materials Database"}, "ground_state": {"method": "r²SCAN", "program": "dft", "energy_above_hull_meV_per_atom": 105, "magnetic_order": "none"}, "notes_on_the_results": {"notes": ["Without the coupling, neither edge is a threefold level that lies clear of the other bands, so no split-off energy is given."]}, "run_times": {"this_property": ["r²SCAN+SOC single point with band energies (12 atoms, 81 k-points, with a search for the band edges over many further k-points): 16 s on 16 vCPUs (AMD EPYC)."]}}